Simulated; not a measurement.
{"formula": "Pd7In2Ga2", "space_group": "P-1", "property": "orbital make-up of the electronic states", "method": {"name": "r²SCAN, with Löwdin's projections of the states", "program": "our DFT code", "known_error": "In our tests on 61 crystals, our DFT code and VASP agreed within 0.05 eV on a centre and 1 point on a share nine times in ten, but another choice of orbitals often changes a share by 10 to 60% of itself, and typically moves a centre by 0.1 eV, or by 0.3 for an early metal's d and 0.7 for a metal's p."}, "notes": ["Our DFT code projects the states on free atoms' orbitals, made orthogonal by Löwdin's method, and our own script averages over energy, so counts and shares are approximate.", "A shell's centre is the mean energy of the middle 80% of its filled states, over all its element's atoms, and its marks are the means around their 10% and 90% points. Its count includes its share of the bonds, so a formally empty shell has one too.", "Energies are from the Fermi level, and states are counted down to −12 eV, or −17 for In 5s, In 5p, Ga 4s and Ga 4p. A shell may have gaps between its marks, so its centre is a mean and needn't be a level. Weight in a distant band can pull a mark far out, and the centre too.", "Densities of states are of both spins, and are converged to about 5%, except beside narrow peaks and in dips. Those at the Fermi level are averaged over about 0.1 eV, so beside a steep edge they take in its tail.", "The rest of the states lies in shells that aren't named, such as most elements' outer s, or in no orbital, as between the atoms. Most metals' empty p shells aren't projected on, so their neighbours' counts and shares take in part of that weight.", "These states are calculated without spin–orbit coupling, which would split In 5p."], "values": {"filled_shells": {"Pd 4d": {"electrons_per_atom": 9.3, "centre_eV": -3.04, "lower_mark_eV": -4.8, "upper_mark_eV": -1.5}, "In 5s": {"electrons_per_atom": 1.1, "centre_eV": -6.1, "lower_mark_eV": -8.1, "upper_mark_eV": -1.6}, "In 5p": {"electrons_per_atom": 1.9, "centre_eV": -3.48, "lower_mark_eV": -6.7, "upper_mark_eV": -0.6}, "Ga 4s": {"electrons_per_atom": 1.1, "centre_eV": -7.12, "lower_mark_eV": -9.0, "upper_mark_eV": -1.8}, "Ga 4p": {"electrons_per_atom": 2.0, "centre_eV": -3.9, "lower_mark_eV": -6.9, "upper_mark_eV": -0.7}}, "states_at_the_fermi_level_per_eV_per_atom": 0.35, "mean_states_per_eV_per_atom_in_ranges_from_the_fermi_level": {"−1.5 to 0 eV": 0.51, "−0.3 to 0 eV": 0.35, "0 to 0.3 eV": 0.39, "0 to 1.5 eV": 0.31}, "shares_at_the_fermi_level_percent": {"Pd 4d": 43, "In 5p": 20, "Ga 4p": 19, "Ga 4s": 4, "In 5s": 4, "the rest": 11}, "states_at_the_fermi_level_per_eV_per_atom_of_its_element": {"Pd 4d": 0.24, "In 5s": 0.067, "In 5p": 0.38, "Ga 4s": 0.074, "Ga 4p": 0.36}}, "structure": {"cell": {"a": 4.642, "b": 6.601, "c": 6.823, "alpha": 113, "beta": 106.89, "gamma": 97.23}, "sites": [["Pd", "1a", 0, 0, 0], ["Pd", "2i", 0.2552, 0.4575, 0.2924], ["Pd", "2i", 0.2625, 0.128, 0.4907], ["Pd", "2i", 0.3853, 0.6942, 0.0331], ["In", "2i", 0.3073, 0.8124, 0.6961], ["Ga", "2i", 0.0425, 0.2788, 0.8129]], "relaxed_in": "r²SCAN", "starting_structure": "a calculated one from the Alexandria database"}, "ground_state": {"method": "r²SCAN", "program": "our DFT code", "energy_above_hull_meV_per_atom": 66, "magnetic_order": "none"}, "notes_on_the_results": {"notes": ["Within 1.5 eV of the Fermi level the density of states, per eV and atom and averaged over about 0.1 eV, is highest (1.14) at the lower end of that range. Within 1.5 eV of the Fermi level it is lowest (0.24) at the upper end of that range."]}, "run_times": {"this_property": ["Our DFT code, r²SCAN single point with density of states (11 atoms, 288 k-points, 1,815-point k-mesh for the density of states): 1.7 min on 16 vCPUs (Intel Xeon)."]}}